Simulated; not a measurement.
{"formula": "CrNi8", "space_group": "I4/mmm", "property": "magnetic moments under pressure", "method": {"name": "r²SCAN, from cells of slightly less and more volume with the shape and atoms relaxed, at 0 K", "program": "dft", "known_error": "In our tests of r²SCAN on three strongly magnetic metals, the net moment's fall with pressure was within 12% of the measured one in two of them, but three times too small in YFe₂, and in 29 crystals whose d ln m/d ln V was 1 or more, another meta-GGA found no magnetic order in half, and typically differed by a factor of two in the rest."}, "notes": ["The remaining notes are on the crystal's structure and ground state.", "r²SCAN puts the magnetic metals Cr, Fe and Co too low in energy beside many of their compounds, so one that has been made can seem unstable, most of all where that element is among its competing phases.", "r²SCAN can give a metal moments that are too large, or that the real one lacks, and can choose the wrong order."], "structure": {"cell": {"a": 7.444, "c": 3.488}, "sites": [["Cr", "2a", 0, 0, 0], ["Ni", "8h", 0.3325, 0.3325, 0], ["Ni", "8i", 0.3348, 0, 0]], "relaxed_in": "r²SCAN", "starting_structure": "a calculated one from the Alexandria database"}, "values": {"log_moment_slope_with_log_volume": 1.8, "hydrostatic_bulk_modulus_GPa": 198}, "ground_state": {"method": "r²SCAN", "program": "dft", "energy_above_hull_meV_per_atom": 30, "magnetic_order": "ferromagnetic"}, "notes_on_the_results": {"notes": ["With 2% less and more volume (steps of 0.02 in ln V), and the shape and atoms relaxed, in the same magnetic order, the pressure changes by +4.15 and −3.77 GPa, which is a bulk modulus of 198 GPa. Each 1% of volume changes a by 0.34% and c by 0.32%.", "The integral of the spin density's size, which is 0.94 μB per atom, changes by −3.72% when squeezed and by +3.47% when stretched, so d ln m/d ln V is 1.80. The net moment changes by −0.268 and +0.249 μB per formula unit."]}, "run_times": {"this_property": ["r²SCAN relaxation in a fixed cell, 5 runs (9 atoms, 1,029 k-points, spin-polarised): from 17 s (1 step) to 30 s (3 steps) on 16 vCPUs (AMD EPYC), summing to 2.0 min."]}}